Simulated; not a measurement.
{"formula": "CdTe", "space_group": "F-43m", "property": "relaxed structure and ground state", "method": {"name": "r²SCAN", "program": "dft", "spin_orbit_shift_from": {"band gap": "r²SCAN+SOC", "formation energy": "r²SCAN+SOC"}, "in_general": "The crystal is relaxed with density functional theory in a plane-wave PAW code, using r²SCAN, a meta-GGA functional, with spin. DFT starts from a learned potential's guess (PET-MAD or PET-OMat) where that lies near the starting structure, and from the starting structure too where the guess goes far. A few collinear magnetic orders are tried wherever a moment survives, and the relaxation keeps the starting symmetry unless such an order lowers it. All this is at 0 K, for perfectly ordered crystals, without zero-point energy, spin–orbit coupling, a Hubbard U or long-range dispersion forces."}, "values": {"volume_Å3_per_atom": 35.25, "density_g_per_cm3": 5.65, "formation_energy_eV_per_atom": -0.568, "cohesive_energy_eV_per_atom": 2.24, "band_gap_eV": 1.16, "least_direct_gap_eV": 1.16, "formation_energy_with_spin_orbit_eV_per_atom": -0.56, "band_gap_with_spin_orbit_eV": 0.9, "magnetic_order": "none"}, "structure": {"cell": {"a": 6.558}, "sites": [["Cd", "4a", 0, 0, 0], ["Te", "4c", 0.25, 0.25, 0.25]], "relaxed_in": "r²SCAN", "starting_structure": "a measured one from the Crystallography Open Database", "before_relaxation": {"space_group": "F-43m", "cell": {"a": 6.48}, "sites": [["Cd", "4a", 0, 0, 0], ["Te", "4c", 0.25, 0.25, 0.25]]}}, "measured": ["Measured at an unlisted temperature: a = 6.480 Å (Wyckoff, Crystal Structures, volume 1, 1963; COD 9008840). The relaxed volume is 3.6% larger."], "notes_on_the_results": {"notes": ["Relaxed CdTe: space group F-43m, 2 atoms in the primitive cell, 35.25 Å³ per atom, 5.65 g/cm³", "Neighbours: Cd has 4 Te at 2.84 Å [CdTe₄ tetrahedron]. Te has 4 Cd at 2.84 Å.", "Formation energy: −0.568 eV per atom, from hcp Cd (space group P6_3/mmc) and trigonal Te (space group P3_121).", "Magnetism: no moments survive from a start with parallel spins.", "Band gap (r²SCAN): 1.16 eV, direct, at Γ.", "Band gap in r²SCAN, with spin–orbit coupling: 0.90 eV, against 1.16 eV without it. With it the gap is direct, or nearly so.", "In r²SCAN the coupling raises the formation energy by 0.008 eV per atom, to −0.560."]}, "run_times": {"this_calculation": ["r²SCAN single point, 2 runs (2 atoms, 5×5×5 k-mesh): 1 s and 12 s (spin-polarised) on 4 vCPUs (Intel Xeon).", "r²SCAN relaxation, 2 runs (2 atoms, 4 steps): 7 s (5×5×5 k-mesh) and 8 s (8×8×8 k-mesh) on 4 vCPUs (Intel Xeon).", "r²SCAN single point with band energies, 2 runs (2 atoms, 5×5×5 k-mesh): 1 s (bands at 2 k-points) and 2 s (bands at 47 k-points) on 4 vCPUs (Intel Xeon).", "r²SCAN+SOC single point with band energies, 2 runs (2 atoms, 5×5×5 k-mesh): 7 s (bands at 6 k-points) and 7 s (with a search for the band edges over many further k-points) on 4 vCPUs (Intel Xeon).", "Together these used 3.0 vCPU-minutes."]}}